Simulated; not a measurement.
{"formula": "Sr2SnS4", "space_group": "Ama2", "property": "piezoelectric response", "method": {"name": "r²SCAN+rVV10, from the Berry phases and stresses of strained cells, the Born charges and the vibrations at Γ, at 0 K, with the response to a field in r²SCAN", "program": "dft", "known_error": "In our tests of r²SCAN on three crystals like wurtzite, d₃₃ was 2 to 20% from the measured one, and a soft crystal's coefficients, or those whose electrons' and atoms' parts largely cancel, can be much further off."}, "notes": ["The coefficients are the independent ones of one domain, in Voigt's notation, with x along a and y in the plane of a and b. e is for a held strain, and d for a free crystal.", "The values leave out spin–orbit coupling.", "The remaining notes are on the crystal's structure and ground state.", "The gap in r²SCAN+rVV10 is typically 20 to 30% too narrow, by our tests."], "structure": {"cell": {"a": 9.981, "b": 10.312, "c": 7.269}, "sites": [["Sr", "4a", 0, 0, 0], ["Sr", "4b", 0.25, 0.1912, 0.4607], ["Sn", "4b", 0.25, 0.2773, 0.9725], ["S", "4b", 0.25, 0.0701, 0.8145], ["S", "4b", 0.25, 0.4396, 0.7378], ["S", "8c", 0.0546, 0.2742, 0.1646]], "relaxed_in": "r²SCAN+rVV10", "starting_structure": "a measured one from the Crystallography Open Database"}, "values": {"largest_longitudinal_e_C_per_m2": 0.49, "largest_longitudinal_d_pC_per_N": 15.4, "largest_shear_d_pC_per_N": 33.0, "size_of_hydrostatic_d_pC_per_N": 1.4, "largest_longitudinal_g_mV_m_per_N": 145, "largest_thickness_coupling_k2_percent": 3.9, "largest_shear_thickness_coupling_k2_percent": 15.6, "largest_clamped_film_e31f_C_per_m2": 0.77, "largest_harvesting_figure_GPa": 6.1, "e_C_per_m2": {"e15": -0.52, "e24": 0.17, "e31": -0.37, "e32": -0.03, "e33": 0.33}, "d_pC_per_N": {"d15": -33.0, "d24": 9.2, "d31": -10.3, "d32": 1.9, "d33": 7.0}, "elastic_constants_GPa": {"C11": 62.0, "C12": 24.2, "C13": 31.9, "C22": 51.7, "C23": 17.3, "C33": 89.3, "C44": 18.9, "C55": 15.8, "C66": 21.8}}, "ground_state": {"method": "r²SCAN+rVV10", "program": "dft", "energy_above_hull_meV_per_atom": 20, "magnetic_order": "none"}, "notes_on_the_results": {"notes": ["The longitudinal e is largest in size along (x, y, z) = (0.85, 0.00, 0.52), at −0.49 C/m². Of that, −0.22 comes from the electrons with the atoms held, and −0.27 from the atoms' shifts, to which the vibration at 60 cm⁻¹ (74% Sr, 13% S and 13% Sn, by kinetic energy) gives −0.22.", "A plate's most nearly longitudinal thickness vibration has a coupling k² of up to 3.9%, with the plate's normal along (x, y, z) = (0.87, 0.00, 0.49). Along it, the static permittivity with the cell held is 10.5, and the stiffness against stretching is 64 GPa. A shear thickness vibration's k² is up to 15.6%, with the normal along a. Its motion is along (x, y, z) = (0.00, 0.00, 1.00), with an e of 0.52 C/m² in size and a stiffness at zero field of 15.8 GPa. The static permittivity along that normal is 10.5.", "In a film that its substrate holds in the plane, the transverse coefficient e₃₁,f, which is the charge on its faces for a stretch in the plane, is up to 0.77 C/m² in size, with the film's normal along (x, y, z) = (0.90, 0.00, 0.44). With that normal, e₃₁,f is +0.77 C/m² for a stretch along (x, y, z) = (−0.44, 0.00, 0.90), against +0.13 for one across that. Of the +0.77, +0.30 comes from the electrons with the atoms held, and +0.47 from the atoms' shifts, to which the vibration at 60 cm⁻¹ (74% Sr, 13% S and 13% Sn, by kinetic energy) gives +0.38. The harvesting figure e₃₁,f²/ε is up to 6.1 GPa, with the normal along (x, y, z) = (0.89, 0.00, 0.45), where the film's relative permittivity is 11.0.", "In size, the largest longitudinal d is 15.4 pC/N, along (x, y, z) = (0.84, 0.00, 0.54). The largest voltage coefficient g of a plate with electrodes on its faces, which is d over the free crystal's permittivity, both along its normal, is 145 mV m/N, along (x, y, z) = (0.84, 0.00, 0.55). The largest shear coefficient of any cut is 33.0 pC/N in size, with the field along a, and the shear in a plane that contains the field. The hydrostatic coefficient, which is the polarisation that an equal pressure on all sides gives, is 1.4 pC/N in size. For a field along the polar axis, in whichever sense gives the larger result, the least of the three principal strain coefficients is −7.0 pC/N."]}, "run_times": {"this_property": ["r²SCAN+rVV10 finite-difference Γ-point phonons with their ground state (14 atoms, 32 k-points): 84 s on 16 vCPUs (AMD EPYC).", "r²SCAN DFPT permittivity and Born charges with their ground state (14 atoms, 32 k-points, 32-point k-mesh for the density and further k-points of its own for the field's response): 15 s on 16 vCPUs (AMD EPYC).", "r²SCAN+rVV10 single point with Berry-phase polarisation, 7 runs (14 atoms, 48 k-points): 75 s to 4.4 min each on 4 vCPUs, summing to 22 min.", "Together these used 1.9 vCPU-hours."]}}